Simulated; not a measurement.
{"formula": "BiB3O6", "space_group": "C2", "property": "the elastic constants, and the bulk, shear and Young's moduli", "method": {"name": "small strains, starting from the crystal as relaxed in r²SCAN+D4", "program": "our DFT code", "run_in": "r²SCAN+D4", "as_run": ["Our DFT code strained the relaxed crystal, in r²SCAN+D4."], "by_quantity": ["bulk modulus: r²SCAN+D4, Hill's mean"], "in_general": "The cell is strained slightly along each independent direction, its atoms are relaxed, and the elastic constants are read from the stresses, in the ground state's own method and magnetic order. The moduli are Hill's means for a dense polycrystal at 0 K. They say how a perfect crystal gives at first, and nothing of when it yields or breaks. Our DFT code, VASP or ABINIT gives the forces and stresses, and our own scripts fit the constants to them. Outside our DFT code they also relax the atoms, and they correct VASP's stress for its cutoff."}, "notes": ["Our DFT code strained the relaxed crystal, in r²SCAN+D4."], "caution": "Some of these results are doubtful; see the notes after them.", "values": {"bulk_modulus_in_GPa": 54, "shear_modulus_in_GPa": 35, "Young's_modulus_in_GPa": 87}, "structure": {"cell": {"a": 7.184, "b": 4.873, "c": 6.499, "beta": 104.91}, "sites": [["Bi", "2a", 0, 0, 0], ["B", "2b", 0, 0.6903, 0.5], ["B", "4c", 0.248, 0.5411, 0.3049], ["O", "4c", 0.0918, 0.8729, 0.6829], ["O", "4c", 0.1441, 0.5173, 0.4486], ["O", "4c", 0.207, 0.6937, 0.1227]], "relaxed_in": "r²SCAN+D4", "starting_structure": "a measured one from the Crystallography Open Database"}, "notes_on_the_results": {"notes": ["Elastic constants in GPa (atoms relaxed under strains of about 1%, x along a and y in the plane of a and b): C₁₁ = 233, C₁₂ = 66.8, C₁₃ = 68.5, C₂₂ = 46.9, C₂₃ = 9.4, C₃₃ = 136, C₄₄ = 18.6, C₅₅ = 86.1, C₆₆ = 76.1, C₁₅ = −62.9, C₂₅ = 13.7, C₃₅ = −56.9, C₄₆ = −4.9.", "A polycrystal, by Hill's mean: bulk modulus 53.6 GPa, shear modulus 35.5 GPa, Young's modulus 87.2 GPa, Poisson's ratio 0.23. The crystal is so anisotropic that the mean is only a rough guide, since Reuss's and Voigt's bounds put the bulk modulus between 28.8 and 78.3 GPa and the shear modulus between 16.7 and 54.2 GPa.", "A scan of these strained cells with the program dftd4 found no sharp step in D4."]}, "run_times": {"this_calculation": ["Our DFT code, r²SCAN+D4 relaxation in a fixed cell for the elastic constants, 9 runs (10 atoms, 180 k-points): from 8 s (3 steps) to 37 s (7 steps) on 16 vCPUs, summing to 3.4 min.", "dftd4, D4 dispersion coefficients under strain (10 atoms): 1 s on 4 vCPUs (Intel Xeon).", "Together these used 55 vCPU-minutes."]}}